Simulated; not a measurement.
{"material": "amorphous La₈₈Ti₁₂ oxide", "nominal_atomic_percent": {"La": 34.38, "O": 60.94, "Ti": 4.69}, "how_its_cells_were_made": "The learned potential PET-MAD-S 1.6 cooled 6 melts of about 99 atoms (starting temperature 3500 to 4000 K) at 78 to 89 K/ps, with its pressure corrected to DFT's, to 45% of their starting temperature, and then to 300 K in a few ps. VASP, in r²SCAN+rVV10 without spin, then relaxed each glass's atoms and volume at 0 K. Springs kept the hot anions from pairing. So fast a quench leaves more disorder than a real glass has, and the composition may really crystallise or unmix.", "cell": "Number 6 of 6. One cell's values scatter about the glass's.", "atoms_in_the_cell": {"La": 34, "O": 61, "Ti": 5}, "structure": {"method": "A learned potential's quench, last relaxed in r²SCAN+rVV10 by our DFT code.", "cubic_cell_side_angstrom": 11.924, "positions_angstrom": {"La": [[2.37, 2.98, 2.34], [10.6, 9.49, 4.7], [7.36, 10.84, 2.84], [5.27, 5.39, 5.78], [0.33, 7.26, 1.25], [4.56, 8.03, 3.04], [2.33, 2.14, 5.93], [5.43, 3.25, 9.0], [11.23, 4.49, 4.16], [1.89, 2.58, 10.22], [5.6, 9.52, 11.69], [9.25, 9.0, 9.29], [8.12, 2.45, 1.16], [8.09, 6.94, 0.11], [5.73, 1.49, 5.51], [5.39, 7.51, 8.74], [7.88, 0.69, 9.33], [7.11, 9.7, 6.39], [2.87, 9.17, 6.5], [0.07, 11.62, 7.86], [11.34, 0.86, 3.55], [10.21, 9.99, 0.95], [11.18, 6.05, 10.31], [1.92, 8.83, 10.1], [2.27, 5.29, 7.82], [1.49, 7.05, 4.23], [11.16, 6.93, 7.0], [10.66, 3.03, 7.67], [3.61, 11.47, 3.72], [8.32, 6.76, 4.83], [3.43, 5.95, 11.84], [1.66, 11.47, 0.54], [4.24, 11.55, 8.65], [5.04, 0.98, 11.83]], "O": [[0.64, 9.44, 0.06], [10.39, 5.27, 0.53], [8.42, 3.42, 8.66], [8.96, 6.23, 9.4], [4.36, 4.31, 1.6], [6.59, 2.37, 10.91], [0.83, 5.33, 5.93], [3.88, 1.65, 9.73], [1.37, 6.7, 11.11], [11.52, 8.09, 9.07], [11.57, 8.85, 2.71], [11.6, 11.57, 5.61], [3.0, 7.39, 8.13], [9.99, 2.58, 5.38], [10.32, 1.15, 8.98], [3.89, 3.72, 6.91], [1.66, 0.4, 2.77], [7.35, 4.67, 1.11], [0.88, 3.67, 0.18], [6.53, 7.33, 6.35], [0.91, 2.69, 4.24], [2.83, 1.7, 0.43], [8.12, 9.02, 4.33], [3.43, 4.5, 9.86], [6.08, 5.99, 3.62], [0.14, 4.63, 8.73], [9.32, 5.23, 6.74], [3.91, 2.06, 4.02], [3.01, 9.33, 4.18], [7.78, 9.09, 1.1], [0.66, 8.48, 5.94], [6.08, 11.24, 4.79], [5.05, 9.52, 7.66], [6.31, 5.33, 8.22], [4.14, 7.87, 10.72], [10.09, 7.91, 11.65], [6.04, 1.19, 7.81], [10.6, 2.86, 2.27], [7.02, 0.55, 1.16], [6.93, 3.57, 5.8], [7.63, 1.89, 3.65], [8.79, 4.6, 3.77], [9.73, 11.1, 3.08], [9.7, 11.15, 10.72], [11.24, 0.26, 0.79], [3.47, 10.73, 11.06], [5.59, 6.78, 1.03], [9.38, 8.42, 6.84], [10.13, 2.46, 11.46], [3.49, 0.09, 6.13], [4.96, 10.21, 2.08], [0.94, 1.89, 7.8], [8.32, 10.75, 8.08], [6.07, 11.37, 10.29], [2.01, 10.44, 8.3], [0.85, 5.25, 2.66], [0.62, 0.47, 10.4], [7.11, 8.21, 10.24], [3.57, 6.79, 5.15], [2.73, 7.28, 1.93], [10.65, 6.86, 4.59]], "Ti": [[11.09, 3.61, 0.69], [10.81, 0.7, 10.93], [5.88, 5.23, 1.95], [8.35, 3.16, 4.71], [8.18, 5.11, 8.18]]}}, "density": {"method": "The volume that VASP's r²SCAN+rVV10 gave after the learned potential's quench.", "known_error": "It was 4% from the measured density (root mean square) in 45 oxide glasses and dense films.", "g_per_cm3": 5.82}, "thermal_conductivity": {"method": "Calculated by the harmonic theory of Allen and Feldman, in r²SCAN+rVV10 without spin, by our plane-wave PAW DFT code. That relaxed the cell's atoms again at its volume, to 0.003 eV/Å, and found its force constants by perturbation theory, at 500 eV and Γ. They were interpolated to 4×4×4 wavevectors, with the long-ranged forces of the Born charges. A mode's diffusivity sums its couplings to the others by the heat flux, and we gave that sum's delta function a Gaussian's standard deviation of 0.81 meV, which is four spacings of the lower half of the modes. The modes have Bose–Einstein statistics, and the structure is frozen at every temperature. Anharmonicity, the long free paths of sound waves, any electrons' heat and a film's interfaces are left out.", "known_error": "It usually reads low, and it failed its check on films. For about 55 bulk oxide glasses at room temperature, it gave a median 0.8 of the measured value, and 0.65 to 1.1 for eight in ten. About a quarter of those were measured as diffusivities, which we multiplied by our own heat capacities. For 19 oxide and nitride films the median was 0.8 too, but that range was 0.5 to 1.6, and it predicted the changes between one laboratory's films no better than assuming none. In–Zn and In–Ga–Zn oxides read 0.45 to 0.75, and no oxide of Hf or Zr could be checked. Other temperatures are nearly unchecked, and the cold values can be much lower still, as Si₃N₄'s was at 100 K.", "at_300_k_w_per_m_k": 0.731, "along_x_y_and_z_at_300_k_w_per_m_k": [0.708, 0.749, 0.737], "by_temperature_w_per_m_k": {"100 K": 0.433, "150 K": 0.562, "200 K": 0.644, "250 K": 0.697, "300 K": 0.731, "400 K": 0.772, "500 K": 0.793, "600 K": 0.805}}, "dielectric_response": {"method": "Perturbation theory in r²SCAN+rVV10 by our DFT code, on a shifted 2×2×2 mesh, with the ions' part from the harmonic modes at Γ. One soft mode can dominate that part in a cell.", "known_error": "These weren't themselves checked against measurements. In 356 oxide cells both constants were a median 2% above those of a method in VASP, whose static constant erred by about 25% against measured oxides. That one was 1.6 to 1.8 times too high for five of nine films with much La or Zr, and only 0.4 to 0.6 of the four highest measured constants, those of Nb₂O₅, SrTa₂O₆, LaLuO₃ and a bismuth borate.", "electronic_dielectric_constant": 4.21, "static_dielectric_constant": 26.0, "mean_born_charges_e": {"La": 4.06, "O": -2.58, "Ti": 3.8}}, "run_times": ["r²SCAN+rVV10 relaxation, perturbation theory with a field and Allen–Feldman sums in our DFT code (100 atoms): 746 s on 16 vCPUs (AMD EPYC)."]}